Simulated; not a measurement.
{"formula": "AlSnBrCl4", "space_group": "C2/m", "property": "electric field gradients and quadrupole couplings", "method": {"name": "r²SCAN+rVV10", "program": "dft", "known_error": "In our tests on 74 crystals, 83 quadrupole couplings of various elements lay typically 10% from the measured ones, and within 25% four times in five, though small ones can be far off."}, "notes": ["The gradients are for atoms at rest. Vzz is the tensor's principal value of largest size. A coupling is the size of eQVzz/h, for the isotope's tabulated quadrupole moment Q (Stone, IAEA, INDC(NDS)-0833, 2021). A site's number counts its element's sites in the structure's order.", "Spin–orbit coupling is left out, which can move the gradients at and beside Sn. In our tests it moved some heavy elements' by next to nothing, and Bi's in Bi₂Se₃ by over half.", "The remaining notes are on the crystal's structure and ground state.", "The gap of a halide in r²SCAN+rVV10 is typically 25 to 35% too narrow, by our tests."], "caution": "Some of these results are doubtful; see the notes after them.", "structure": {"cell": {"a": 11.639, "b": 9.03, "c": 9.526, "beta": 114.49}, "sites": [["Al", "4i", 0.1404, 0, 0.3371], ["Sn", "4i", 0.4381, 0, 0.7635], ["Br", "4i", 0.3317, 0, 0.9689], ["Cl", "4i", 0.1589, 0, 0.571], ["Cl", "4i", 0.3286, 0, 0.3531], ["Cl", "8j", 0.0284, 0.1843, 0.2075]], "relaxed_in": "r²SCAN+rVV10", "starting_structure": "a calculated one from the Alexandria database"}, "values": {"sites": {"Al": {"Vzz_1e21_V_per_m2": 0.81, "asymmetry": 0.82, "isotope": "27Al", "quadrupole_coupling_size_MHz": 2.87, "highest_NQR_line_MHz": 0.781}, "Sn": {"Vzz_1e21_V_per_m2": -13.2, "asymmetry": 0.81}, "Br": {"Vzz_1e21_V_per_m2": -21.6, "asymmetry": 0.53, "isotope": "79Br", "quadrupole_coupling_size_MHz": 161, "highest_NQR_line_MHz": 84.4}, "Cl1": {"Vzz_1e21_V_per_m2": 10.6, "asymmetry": 0.31, "Vzz_axis": "towards a neighbouring Al", "isotope": "35Cl", "quadrupole_coupling_size_MHz": 20.9, "highest_NQR_line_MHz": 10.6}, "Cl2": {"Vzz_1e21_V_per_m2": 12.3, "asymmetry": 0.04, "Vzz_axis": "along a (towards a neighbouring Al)", "isotope": "35Cl", "quadrupole_coupling_size_MHz": 24.4, "highest_NQR_line_MHz": 12.2}, "Cl3": {"Vzz_1e21_V_per_m2": 12.7, "asymmetry": 0.36, "Vzz_axis": "towards a neighbouring Al", "isotope": "35Cl", "quadrupole_coupling_size_MHz": 25.1, "highest_NQR_line_MHz": 12.8}}}, "ground_state": {"method": "r²SCAN+rVV10", "program": "dft", "energy_above_hull_meV_per_atom": 44, "magnetic_order": "none"}, "notes_on_the_results": {"notes": ["By Löwdin's projections, Cl1's p orbital along the axis of Vzz holds 1.69 electrons, and the two across it 1.88 each on average; Cl2's p orbital along the axis of Vzz holds 1.69 electrons, and the two across it 1.90 each on average; Cl3's p orbital along the axis of Vzz holds 1.66 electrons, and the two across it 1.89 each on average. These counts move charge from anions to cations, so they compare only between sites with like neighbours, and to about 0.03 electron. In our tests such counts followed large changes of a gradient, but not always those of about 10%.", "Where the asymmetry is near 1, Vzz's sign and axis say little."]}, "run_times": {"this_property": ["r²SCAN+rVV10 single point with electric field gradients (14 atoms, 100 k-points): 7 s on 16 vCPUs (AMD EPYC).", "r²SCAN+rVV10 single point (14 atoms, 100 k-points): 16 s on 16 vCPUs (Intel Xeon).", "Together these used 6.1 vCPU-minutes."]}}